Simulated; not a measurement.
{"film": "amorphous In–Ga–Zn oxide (In:Ga:Zn = 1:4:1)", "defect": "one H in an oxygen vacancy", "series": "Single H atoms in oxygen vacancies in amorphous In–Ga–Zn oxide (In:Ga:Zn = 1:4:1), from site to site", "method": "Plane-wave PAW DFT in our DFT code, at the one k-point (¼, ¼, ¼) and at the film's own fixed lattice. r²SCAN found the structures, with the middle of a smooth cutoff at 330 eV in the searches and then at 540 eV. HSE06, DD-PBE0 and HISS are single points at those structures, at 510 eV. DD-PBE0 has 1/ε∞ = 0.294 of exact exchange, by the film's calculated ε∞, and HISS is a double range-separated hybrid. An even number of electrons was relaxed without spin, and then tested for a lower magnetic state in r²SCAN, but in the hybrids only at saddles with a narrow gap. \"HSE06, relaxed\" is no single point, but has each structure converged again in HSE06. At each charge DFT relaxed starting structures about the site, and for a full shell that stayed there a learned potential proposed more. The lowest form at the site was taken, which needn't be the lowest in the cell. Where hops were searched, it then settled, step by step, into any lower minimum that it reaches with its electrons kept, either over less than 0.2 eV or, if that minimum is no hop away, by a way no higher than its lowest hop. Values are for the settled form unless they say otherwise. Only forms with the H on metal were searched, and a hydroxyl beside trapped electrons may lie lower. Further electrons count as the defect's if a metal within 4.2 Å of the H has a good share of them, so their trap may be a new bond beside it. Some starts at −1 moved metals or an O by 1 to 3 Å to make room for one, and how fast such a form arises is unknown. The learned potential followed up only the first round of those starts, and only where that gave a new or lower form. A formation energy has the Fermi level at the conduction edge, counts O from ½O₂ and H from ½H₂ at rest, and has Kumagai and Oba's correction for a charge's images. A level (q/q′) is the Fermi level at which those charges tie. Levels are counted from the same method's conduction edge in the perfect cell, with its atoms at rest, so a negative one is in the gap and a positive one in the band. That edge is at Γ, from a 2×2×2 mesh. Electrons that spread over more than a quarter of the atoms are the band's, and give no value. Atoms' shares and charges, lengths and harmonic wavenumbers are r²SCAN's. A free energy adds the ideal gas and three modes for each atom that comes or goes, and no other change in the film's vibrations or edges. To see whether the glass itself had relaxed, each full shell's form was undone, with any missing O put back in the best of up to 25 holes. A form one hop away wasn't, and may include such a gain. It's the end of one of the lowest few hops, and others may end lower. In, Ga and Zn count as bonded to O within 2.65, 2.35 and 2.5 Å, and to H within 2.45, 2.2 and 2.25. A bond to O is broken or made if it passes that by 0.15 Å on both sides. Coordinates are in Å from the O, the vacant site, the H or the middle of two H.", "film's_making": "The film is modelled by 8 cubic, periodic and stoichiometric cells of 174 atoms, with no surface and no hydrogen of their own. A learned potential cooled each from a melt, at 10 K/ps from 1,900 to 700 K, at no pressure. r²SCAN relaxed the cells to zero pressure, though a cube keeps a shear stress of about 1 GPa, and aged them: it put a vacancy (neutral, and +2) or a proton at each O, or a hydride beside each metal atom, relaxed, undid that and relaxed again, and kept any form that was over 0.04 eV lower with no O–O or metal–metal bond. A wider search can still find lower ones. A sputtered or ALD film isn't made so, and its structure may differ.", "known_errors": "At 34 sites r²SCAN's search was repeated with twice the effort and another seed. Of their 60 forms, 49 kept their energy within 0.05 eV. Seven came out lower, by up to 0.4 eV (about 30% of r²SCAN's gap), and four higher, by up to 0.75. Forms in five compositions were relaxed again in cells eight times as large, in r²SCAN at the lower cutoff and with no new search. Some bare vacancies then gave their electrons to the band, and fell by 0.4 to 1.5 eV (30% of r²SCAN's gap or more), so the small cell can hold forms that a film wouldn't. They were all three neutral ones whose filled level lay within 0.3 eV of the conduction edge, three of 13 from there to 0.7, and seven of nine at +1 within 0.6, but none of 13 deeper forms. With electrons kept at the defect, 39 levels moved by 0.05 eV (root mean square; 4% of that gap), and 81 formation energies by 0.06, but 20 others, in which more than five atoms move over 0.5 Å, by 0.18 (15%). At the same structures, 16 r²SCAN levels differed in VASP by 0.04 eV, and 40 formation energies by 0.07 (root mean squares; 3 and 5% of the gap). From each method's conduction edge, 29 levels lay on average 0.57 eV higher in r²SCAN than in the RPA with G₀W₀'s edge, and 0.40 higher in HSE06 (19 and 14% of G₀W₀'s gap). DD-PBE0's and HISS's differed from the RPA's by 2 and 5% of it (root mean squares), though their gaps are 17% wider. Those tests were made before starts that rearrange the film were added at −1. With about twice the starts, that form's energy then stayed within 0.05 eV at 11 of 16 sites, fell at two, by up to 0.7 eV (about half of r²SCAN's gap), and rose at three, by up to 0.5. In cells eight times as large, 20 forms with two electrons trapped beside one H were relaxed again too. Five of the nine whose filled level lay over r²SCAN's conduction edge or within 0.3 eV of it gave them to the band, but none of 11 deeper ones. With their electrons kept, their levels moved by 0.05 eV (root mean square; 3% of r²SCAN's gap). ", "lab_check": "We found no measured thermodynamic level or formation energy of this defect in an amorphous film, so those and their trends with composition are unchecked. In crystalline ZnO, r²SCAN makes H on an O site a shallow donor, as is observed. Five of hydrogen's harmonic wavenumbers in crystalline ZnO and In₂O₃ were 5.3% from measured ones in r²SCAN (root mean square, with the stretches' anharmonicity taken out), which just misses our bar of 5%. This defect's two were 8% low and 5% high. HSE06's gap of amorphous InGaZnO₄ is 21% under measured ones, and DD-PBE0's and HISS's are 8 to 9% over.", "cell": {"atoms": "In12 Ga48 Zn12 O102", "side_Å": 12.8, "film's_density_g/cm³": 5.53}, "site": "cell 8, site 91 (InGaZn), an O that was chosen at random, apart from its cell's others", "that_O_in_the_perfect_film": {"its_metals_(and_how_many_O_each_has)": "Ga at 1.82 Å (4 O), Zn at 1.96 Å (5 O), In at 2.08 Å (6 O)", "Bader_charge_e": -1.28, "electron's_potential_energy_over_the_mean_at_O_eV": 0.36, "atoms_within_3.5_Å_xyz": "O 0.00 0.00 0.00; Ga -1.21 0.97 -0.96; Zn 0.06 -1.47 -1.29; In 1.65 0.89 0.90; O -0.53 0.26 -2.63; O 0.67 0.46 2.86; O 1.68 -2.52 -0.46; O -2.93 0.31 -0.99; O -1.51 2.71 -0.33; O 2.58 1.21 -1.27; O -1.70 -2.47 -0.91; Ga -1.13 0.17 2.94; O -2.46 0.89 1.83; O 1.38 2.88 0.16; O -1.80 -1.46 2.35; O 3.09 -0.53 1.35"}, "cell's_gap_eV": {"r²SCAN": 1.56, "HSE06": 2.76, "DD-PBE0": 3.91, "HISS": 3.7, "HSE06, relaxed": 2.81}, "calculated_static_permittivity_in_the_correction": 11.9, "charges": [{"charge": "+1", "starting_structures": "28", "hydrogen_is": "H on metal", "hydrogen": [{"nearest_O_Å": 2.606, "its_metals": "Ga at 1.75 Å (4 O), In at 1.95 Å (4 O)", "Bader_charge_e": -0.47}], "from_the_chosen_site_Å": 0.44, "film's_change": {"furthest_move": "O by 0.76 Å", "move_over_0.5_Å": "2 O", "bonds_broken": "1 In–O", "bonds_made": "2 Ga–O"}, "atoms_within_3.5_Å_xyz": "H 0.00 0.00 0.00; Ga -1.14 0.74 -1.09; In 1.53 0.55 1.07; Zn -0.01 -2.03 -1.63; O -0.44 -0.36 -2.54; O -1.49 2.35 -0.19; O 1.52 2.42 0.12; O 0.57 0.03 2.87; O -2.82 -0.06 -0.98; O 2.16 0.92 -1.96; O -2.53 0.48 1.89; Ga -1.24 -0.24 3.02; O 1.54 -2.84 -0.58; O -0.33 2.25 -2.43; O 3.02 -0.85 1.19; O -1.81 -1.86 2.30; O -1.66 -2.90 -0.93", "H's_wavenumbers_cm⁻¹": [1417, 849, 696], "formation_energy_eV": {"r²SCAN": 3.68, "HSE06": 3.82, "DD-PBE0": 4.37, "HISS": 4.62, "HSE06, relaxed": 3.86}, "of_which_the_images'_correction_in_r²SCAN_eV": 0.13, "a_lower_form_one_hop_away": {"hop": "from H on metal to a hydroxyl", "barrier_in_r²SCAN_eV": 1.5, "formation_energy_eV": {"r²SCAN": 3.5, "HSE06": 3.53, "DD-PBE0": 4.08, "HISS": 4.32, "HSE06, relaxed": 3.58}}, "to_add_for_a_free_energy_eV": {"for its O, against 0.2 bar of O₂": {"100 °C": -0.4}, "for its H, against 0.05 bar of H₂": {"100 °C": 0.3}, "note": "Those two gases can't be in equilibrium together. In H₂, water sets a far lower potential for O, which wasn't calculated."}}, {"charge": "0", "starting_structures": "11, of which 5 gave electrons to the conduction band", "hydrogen_is": "H on metal", "hydrogen": [{"nearest_O_Å": 2.435, "its_metals": "Zn at 1.70 Å (4 O), In at 1.95 Å (4 O)", "Bader_charge_e": -0.4}], "trapped_electrons": {"of_the_highest_filled_level": "In with 4 O has 40% (and gains 0.58 e)"}, "from_the_chosen_site_Å": 2.15, "film's_change": {"furthest_move": "O by 0.83 Å", "move_over_0.5_Å": "3 O and 1 Ga", "bonds_broken": "1 In–O, 3 Ga–O and 1 Zn–O", "bonds_made": "4 Ga–O and 1 Zn–O"}, "trapped_electrons'_Kohn–Sham_level_eV": {"r²SCAN": -0.37, "HSE06": -0.93, "DD-PBE0": -1.93, "HISS": -1.48, "HSE06, relaxed": -0.89}, "formation_energy_eV": {"r²SCAN": 5.41, "HSE06": 5.33, "DD-PBE0": 5.41, "HISS": 5.82, "HSE06, relaxed": 5.34}}, {"charge": "−1", "starting_structures": "107, of which 44 gave electrons to the conduction band, 7 trapped their charge elsewhere in the film and 2 went to another place or bonding", "hydrogen_is": "H on metal", "hydrogen": [{"nearest_O_Å": 2.375, "its_metals": "Zn at 1.82 Å (4 O), In at 1.84 Å (4 O)", "Bader_charge_e": -0.39}], "trapped_electrons": {"of_the_highest_filled_level": "In with 3 O has 11% (and gains 0.63 e), Ga with 3 O has 10% (and gains 0.60 e)", "closest_of_those_metals": "In–Ga at 2.68 Å, against 3.41 in the perfect film"}, "from_the_chosen_site_Å": 2.33, "film's_change": {"furthest_move": "O by 0.69 Å", "move_over_0.5_Å": "1 O, 1 Ga and 1 In", "bonds_broken": "2 In–O and 1 Zn–O", "bonds_made": "2 Ga–O"}, "atoms_within_3.5_Å_xyz": "H 0.00 0.00 0.00; Zn 0.27 0.60 -1.70; In 0.96 -1.54 0.29; O -1.61 -0.38 -1.70; O 2.14 -0.13 -1.07; O -1.50 0.85 2.04; O 0.44 -1.30 2.35; O -0.75 -2.80 0.04; Ga -1.94 -2.09 -1.13; Ga -1.22 -0.74 2.90; In 1.49 2.95 0.36; O 0.50 -0.55 -3.27; Ga -0.78 3.11 -1.05; O -3.46 0.25 0.11", "H's_wavenumbers_cm⁻¹": [1342, 1051, 723], "trapped_electrons'_Kohn–Sham_level_eV": {"r²SCAN": -1.29, "HSE06": -2.07, "DD-PBE0": -3.11, "HISS": -2.76, "HSE06, relaxed": -2.1}, "formation_energy_eV": {"r²SCAN": 4.63, "HSE06": 4.21, "DD-PBE0": 3.8, "HISS": 4.23, "HSE06, relaxed": 4.18}, "of_which_the_images'_correction_in_r²SCAN_eV": 0.06, "to_add_for_a_free_energy_eV": {"for its O, against 0.2 bar of O₂": {"100 °C": -0.4}, "for its H, against 0.05 bar of H₂": {"100 °C": 0.31}, "note": "Those two gases can't be in equilibrium together. In H₂, water sets a far lower potential for O, which wasn't calculated."}}], "level_(+1/−1)_from_the_conduction_edge_eV": {"r²SCAN": 0.47, "HSE06": 0.19, "DD-PBE0": -0.29, "HISS": -0.2, "HSE06, relaxed": 0.16}, "that_level_with_the_lower_forms_one_hop_away_eV": {"r²SCAN": 0.56, "HSE06": 0.34, "DD-PBE0": -0.14, "HISS": -0.05, "HSE06, relaxed": 0.3}, "stable_charge_at_the_conduction_edge,_before_any_hop": {"r²SCAN": "+1", "HSE06": "+1", "DD-PBE0": "−1", "HISS": "−1", "HSE06, relaxed": "+1"}, "those_methods_agree_on_it": false, "formation_energy_of_this_site's_vacancy_with_no_H,_before_any_settling_elsewhere,_by_charge_eV": {"+2": {"r²SCAN": 4.73, "HSE06": 5.03, "DD-PBE0": 6.05, "HISS": 6.21, "HSE06, relaxed": 5.09}, "0": {"r²SCAN": 3.5, "HSE06": 3.32, "DD-PBE0": 3.42, "HISS": 3.78, "HSE06, relaxed": 3.33}}, "energy_of_filling_it_from_H₂,_for_each_H,_with_electrons_at_the_conduction_edge_eV": {"from charge 0 to +1": {"r²SCAN": 0.18, "HSE06": 0.5, "DD-PBE0": 0.95, "HISS": 0.84, "HSE06, relaxed": 0.53}, "from charge +2 to +1": {"r²SCAN": -1.05, "HSE06": -1.21, "DD-PBE0": -1.68, "HISS": -1.59, "HSE06, relaxed": -1.23}}, "notes": ["At charge 0, in r²SCAN, the highest filled level lies over the conduction edge or within 0.6 eV of it, so in a larger cell the band may take its electrons."], "note_on_the_runs": "A run of rough relaxations has up to four, with the time of all and the steps of the longest.", "run_times": ["rough r²SCAN relaxations of a search, in our DFT code, 12 runs (174 atoms): 38 to 240 s each on 8 vCPUs (AMD EPYC).", "relaxations with a learned potential, and not DFT, 2 runs (174 atoms): 8 to 9 s each on one shared H100.", "rough r²SCAN relaxations of a search, in our DFT code, 48 runs (174 atoms): 84 to 1,389 s each on 4 vCPUs (AMD EPYC, AMD EPYC 9755, Intel Xeon).", "r²SCAN relaxation and single point, in our DFT code, 7 runs (174 atoms): 142 to 596 s each on 8 vCPUs (AMD EPYC, AMD EPYC 9755, Intel Xeon).", "single points in HSE06, DD-PBE0, HISS, with the search for lower states, in our DFT code, 5 runs (174 atoms): 43 to 97 s each on one H100.", "HSE06 relaxation and single point, in our DFT code, 5 runs (174 atoms): 25 to 61 s each on one H100.", "r²SCAN force constants by finite differences, in our DFT code, 3 runs (174 atoms): 162 to 713 s each on 8 vCPUs (AMD EPYC, AMD EPYC 9755, Intel Xeon).", "the molecule O₂ in each method, in our DFT code (2 atoms): 68 s on one H200.", "the molecule H₂ in each method, in our DFT code (2 atoms): 68 s on one H200.", "single points in r²SCAN, HSE06, DD-PBE0, HISS, with the search for lower states, in our DFT code (174 atoms): 137 s on one H100.", "single points in HSE06, with the search for lower states, in our DFT code (174 atoms): 43 s on one H100."]}